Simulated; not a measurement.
{"material": "amorphous Sn₆₀Zn₂₇In₁₃ oxide", "family": "amorphous oxide semiconductors", "design": {"base": "Sn", "second": "In", "second_percent": 13, "third": "Zn", "third_percent": 27, "fourth": null, "fourth_percent": 0}, "nominal_atomic_percent": {"In": 4.88, "O": 62.48, "Sn": 22.51, "Zn": 10.13}, "method": "One cell of this glass, which learned potentials quenched from the melt and DFT then relaxed. One cell's values scatter about the glass's. Springs kept the hot anions from pairing. So fast a quench leaves more disorder than a real glass has, and the composition may really crystallise or unmix. VASP then calculated the cells in r²SCAN+rVV10 at one k-point, without spin. A cell counts as relaxed if no force is over 0.15 eV/Å. A learned potential proposes how the ions follow a strain or a field, and directions in which it slides are pinned. That can leave one cell's modulus a fifth too high. The moduli are Voigt's averages, an upper bound. Neighbours are counted within 1.32 times the cation's usual distance to its three nearest anions, and their means are over the cations. The mean bond length averages each kind of bond's median. The formation energy is from the elements' crystals and molecules, whose runs had their own cutoff and k-meshes, with no correction. The electrons' responses are plain r²SCAN's. The spectrum is of independent electrons on a finer mesh, with the empty bands raised by HSE06's shift. Tauc's line is fitted where α is 30,000 to 200,000 per cm, and no gap is given where it ends well below the cells' lowest transitions. The index is at 633 nm, from ε∞ in a finite field, with that spectrum's dispersion.", "check_against_measurements": {"summary": "Against measurements on dense films and bulk glasses of oxides and oxynitrides, this method's mean error, and its root-mean-square error in a change, were: density 1% low and 5% (45 cases); Young's modulus 18% low and 21% (29 cases); index 1% high and 3% (34 cases); dielectric constant κ 3% low and 37% (76 cases); Tauc gap 13% low and 23% (31 cases, and 1 with no value). Over amorphous materials of all sorts, they were 1% high and 2% for 50 bond lengths, and 1% high and 13% for 53 coordination numbers. No formation energy or thermal conductivity was compared.", "properties": {"density": {"bar": "met", "least_change_taken_as_resolved": "12%"}, "Young's modulus": {"bar": "missed, with an error in a change of 21% (23% among films), against a bar of 11% and 64% for predicting no change", "least_change_taken_as_resolved": "26%"}, "refractive index": {"bar": "missed, with an error in a change of 4.1% among films, against a bar of 3.5% and 19% for predicting no change", "least_change_taken_as_resolved": "7%"}, "dielectric constant κ": {"bar": "missed, with an error in a change of 37% (45% among films), against a bar of 15% and 90% for predicting no change", "least_change_taken_as_resolved": "57%"}, "mean bond length": {"bar": "missed, with an error in a change of 2.7% among films, against a bar of 2% and 22% for predicting no change", "least_change_taken_as_resolved": "4%"}, "mean coordination number": {"bar": "missed, with an error in a change of 13% (15% among films), against a bar of 10% and 69% for predicting no change", "least_change_taken_as_resolved": "17%"}}}, "atoms_in_the_cell": {"In": 6, "O": 63, "Sn": 22, "Zn": 10}, "density_g_per_cm3": 6.527, "youngs_modulus_gpa": 123.75, "mean_coordination": 5.684, "mean_bond_length_angstrom": 2.088, "formation_energy_ev_per_atom": -1.716, "bulk_modulus_gpa": 113.413, "shear_modulus_gpa": 46.941, "failures": [], "structure_from_the_learned_potential": {"cubic_cell_side_angstrom": 10.829, "positions_angstrom": {"In": [[0.833, 6.19, 9.843], [8.837, 8.191, 8.544], [4.707, 0.316, 5.184], [6.35, 7.704, 6.253], [7.722, 3.483, 1.067], [9.836, 1.04, 1.358]], "O": [[2.612, 9.713, 1.362], [7.846, 9.115, 6.828], [10.584, 9.99, 1.597], [4.571, 6.29, 2.051], [0.739, 1.6, 3.948], [2.271, 6.62, 8.161], [5.57, 3.952, 3.587], [10.509, 5.249, 8.148], [0.17, 8.409, 3.921], [2.619, 7.737, 3.148], [0.265, 4.368, 10.611], [1.236, 10.347, 9.176], [4.757, 6.68, 4.994], [9.485, 2.968, 2.289], [8.257, 3.725, 7.899], [0.873, 4.362, 3.311], [1.746, 8.014, 10.414], [8.59, 4.337, 4.567], [2.158, 8.868, 6.514], [6.626, 1.124, 5.687], [4.4, 1.679, 6.891], [2.876, 4.178, 7.155], [4.219, 6.645, 10.342], [7.408, 5.452, 1.99], [10.004, 6.526, 2.394], [8.941, 2.195, 10.485], [8.237, 9.741, 3.98], [9.681, 6.826, 5.429], [9.479, 10.08, 9.381], [2.054, 6.08, 1.295], [7.876, 6.451, 7.409], [5.257, 8.749, 0.889], [0.976, 1.941, 1.162], [3.92, 9.447, 9.226], [3.926, 1.512, 3.53], [7.239, 7.042, 4.399], [6.453, 3.884, 6.016], [0.065, 8.038, 7.946], [5.602, 3.747, 0.645], [3.215, 3.339, 1.716], [10.733, 3.963, 6.0], [6.335, 1.651, 9.146], [7.308, 7.246, 9.945], [1.479, 0.999, 6.798], [7.911, 0.154, 0.925], [3.287, 1.678, 9.455], [5.432, 10.01, 3.381], [8.424, 4.864, 10.405], [8.894, 1.683, 4.699], [6.398, 9.973, 9.474], [4.903, 0.802, 0.929], [7.96, 8.16, 1.914], [1.621, 6.582, 5.257], [8.897, 1.019, 7.47], [9.93, 7.404, 10.391], [2.719, 10.091, 4.29], [5.531, 4.356, 8.59], [2.878, 4.433, 9.892], [0.551, 2.315, 8.8], [6.941, 2.039, 2.608], [5.18, 7.123, 7.986], [10.455, 10.118, 6.062], [4.84, 9.222, 5.971]], "Sn": [[5.935, 5.894, 3.426], [4.827, 0.425, 9.793], [9.04, 5.087, 6.461], [7.168, 2.832, 4.481], [10.279, 3.11, 4.249], [6.863, 9.837, 2.078], [0.302, 8.121, 5.978], [1.089, 6.368, 3.189], [8.978, 7.835, 3.683], [2.637, 2.279, 7.666], [3.396, 8.184, 4.997], [3.918, 5.5, 8.419], [8.527, 6.602, 0.745], [2.164, 8.707, 8.536], [10.702, 0.414, 8.041], [3.89, 4.93, 0.725], [5.533, 8.189, 9.744], [9.794, 3.599, 9.246], [5.024, 2.486, 2.127], [6.184, 2.704, 7.514], [3.307, 7.849, 1.144], [8.415, 10.791, 5.773]], "Zn": [[2.113, 2.184, 2.812], [1.212, 0.175, 5.118], [1.882, 2.631, 10.476], [0.273, 3.838, 1.546], [0.089, 9.308, 10.675], [7.939, 0.47, 9.689], [7.141, 5.396, 8.919], [1.268, 5.193, 6.699], [1.236, 9.624, 2.738], [3.886, 10.61, 2.38]]}}, "structure_relaxed_by_dft": {"cubic_cell_side_angstrom": 10.808, "positions_angstrom": {"In": [[0.813, 6.189, 9.79], [8.817, 8.188, 8.534], [4.698, 0.316, 5.191], [6.342, 7.69, 6.243], [7.702, 3.466, 1.062], [9.82, 1.039, 1.375]], "O": [[2.601, 9.694, 1.339], [7.832, 9.106, 6.819], [10.544, 9.962, 1.602], [4.577, 6.271, 2.029], [0.707, 1.58, 3.92], [2.273, 6.607, 8.12], [5.552, 3.941, 3.574], [10.476, 5.241, 8.123], [0.164, 8.407, 3.921], [2.631, 7.714, 3.137], [0.266, 4.377, 10.589], [1.251, 10.343, 9.15], [4.742, 6.661, 4.98], [9.455, 2.975, 2.282], [8.237, 3.709, 7.874], [0.872, 4.351, 3.311], [1.747, 7.989, 10.387], [8.561, 4.336, 4.562], [2.153, 8.865, 6.497], [6.614, 1.12, 5.687], [4.405, 1.668, 6.9], [2.889, 4.17, 7.109], [4.213, 6.623, 10.306], [7.394, 5.431, 1.989], [9.993, 6.518, 2.39], [8.93, 2.187, 10.471], [8.224, 9.73, 3.977], [9.668, 6.806, 5.418], [9.473, 10.07, 9.362], [2.051, 6.055, 1.291], [7.856, 6.444, 7.394], [5.247, 8.728, 0.887], [0.961, 1.935, 1.164], [3.918, 9.432, 9.2], [3.917, 1.507, 3.534], [7.231, 7.028, 4.394], [6.42, 3.875, 6.001], [0.068, 8.006, 7.94], [5.59, 3.725, 0.63], [3.201, 3.325, 1.703], [10.714, 3.938, 5.994], [6.331, 1.658, 9.157], [7.291, 7.234, 9.938], [1.464, 1.035, 6.77], [7.899, 0.157, 0.927], [3.286, 1.664, 9.442], [5.413, 9.968, 3.395], [8.406, 4.854, 10.381], [8.874, 1.679, 4.689], [6.399, 9.947, 9.437], [4.9, 0.787, 0.937], [7.933, 8.141, 1.913], [1.625, 6.569, 5.239], [8.878, 1.045, 7.454], [9.909, 7.398, 10.372], [2.699, 10.07, 4.267], [5.523, 4.344, 8.571], [2.883, 4.404, 9.85], [0.545, 2.315, 8.795], [6.919, 2.01, 2.614], [5.175, 7.108, 7.963], [10.433, 10.099, 6.073], [4.825, 9.202, 5.974]], "Sn": [[5.927, 5.882, 3.419], [4.829, 0.421, 9.78], [9.024, 5.08, 6.452], [7.146, 2.824, 4.473], [10.25, 3.108, 4.24], [6.844, 9.828, 2.083], [0.303, 8.106, 5.972], [1.097, 6.353, 3.179], [8.962, 7.83, 3.675], [2.644, 2.284, 7.658], [3.387, 8.17, 4.986], [3.915, 5.489, 8.392], [8.513, 6.587, 0.746], [2.161, 8.695, 8.519], [10.684, 0.428, 8.028], [3.876, 4.913, 0.711], [5.523, 8.171, 9.723], [9.77, 3.594, 9.235], [5.009, 2.475, 2.121], [6.208, 2.695, 7.511], [3.304, 7.833, 1.135], [8.401, 10.778, 5.767]], "Zn": [[2.109, 2.184, 2.825], [1.204, 0.176, 5.107], [1.88, 2.607, 10.463], [0.278, 3.835, 1.538], [0.09, 9.292, 10.66], [7.932, 0.475, 9.676], [7.122, 5.392, 8.906], [1.277, 5.176, 6.664], [1.227, 9.626, 2.726], [3.861, 10.579, 2.391]]}}, "run_times": ["melt and quench on the learned potential PET-MAD-S 1.6 (with VASP's single points, to correct its pressure), 6 runs (96 to 101 atoms): 3,708 to 5,629 s each on 16 vCPUs (AMD EPYC).", "r²SCAN+rVV10 relaxation in VASP, 6 runs (96 to 101 atoms): 938 to 3,027 s each on 16 vCPUs (AMD EPYC, Intel Xeon).", "r²SCAN response to a field in VASP, 4 runs (96 to 101 atoms): 3,772 to 4,270 s each on 16 vCPUs (AMD EPYC).", "r²SCAN+rVV10 force constants in VASP, 4 runs (96 to 101 atoms): 1,500 to 2,591 s each on 16 vCPUs (AMD EPYC, Intel Xeon).", "r²SCAN+rVV10 elastic constants in VASP, 6 runs (96 to 101 atoms): 2,881 to 4,457 s each on 16 vCPUs (AMD EPYC).", "HSE06 levels in VASP, 4 runs (96 to 101 atoms): 243 to 428 s each on 16 vCPUs (AMD EPYC).", "r²SCAN optical spectrum in VASP, 4 runs (96 to 101 atoms): 1,903 to 3,599 s each on 16 vCPUs (AMD EPYC)."]}